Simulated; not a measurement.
{"formula": "K3Re2NCl10", "space_group": "I4/mmm", "property": "relaxed structure and formation energy", "method": {"name": "r²SCAN+rVV10", "program": "dft"}, "notes": ["A learned potential took the relaxation's first steps, and DFT finished it. No distortion of lower symmetry was looked for, except any that an order of spins or orbitals brings, so the crystal may be unstable against one.", "The values with spin–orbit coupling rest on a further run, with no atom moved and the spins started along c. All the others leave it out.", "The hull is built from a list of measured and predicted phases of these elements, in the same method. Most of those were relaxed by a learned potential and then loosely by DFT, which in a few left the potential's cell as it was.", "In our tests the cohesive energies of 22 transition metals missed by 0.4 eV per atom on average, and a compound carries its elements' errors in proportion.", "A label such as K1 counts that element's sites, in the structure's order.", "The formation energy is relative to bcc K, hcp Re, N₂ molecules and Cl₂ molecules.", "Our list of phases has no other structure of this formula, so none was compared.", "Its gap is called direct or indirect in the zone of the magnetic cell, which is twice as large as the crystal's primitive cell and folds its bands.", "Without a U, the gap in r²SCAN+rVV10 of a compound with moments on an open d shell can be several times too narrow.", "With spin–orbit coupling a gap in r²SCAN+rVV10 is usually too narrow, so it needn't be nearer the real one than the gap without.", "The magnetic orders were compared without spin–orbit coupling, which is strong on Re, and can change which is lowest.", "r²SCAN+rVV10 can choose the wrong magnetic order, or give one to a crystal that really has none."], "caution": "Some of these results are doubtful; see the notes after them.", "structure": {"cell": {"a": 6.912, "c": 17.307}, "sites": [["K", "2a", 0, 0, 0], ["K", "4d", 0, 0.5, 0.25], ["Re", "4e", 0, 0, 0.3964], ["N", "2b", 0, 0, 0.5], ["Cl", "4e", 0, 0, 0.2546], ["Cl", "16m", 0.2402, 0.2402, 0.3872]], "relaxed_in": "r²SCAN+rVV10", "before_relaxation": {"source": "a calculated one, made by putting other elements into a structure from the Materials Project or the Crystallography Open Database and relaxing it with the learned potential PET-OMat", "space_group": "I4/mmm", "cell": {"a": 7.035, "c": 18.049}, "sites": [["K", "2a", 0, 0, 0], ["K", "4d", 0, 0.5, 0.25], ["Re", "4e", 0, 0, 0.3995], ["N", "2b", 0, 0, 0.5], ["Cl", "4e", 0, 0, 0.2608], ["Cl", "16m", 0.2372, 0.2372, 0.3895]]}}, "values": {"formation_energy_eV_per_atom": -1.458, "energy_above_hull_meV_per_atom": 2, "cohesive_energy_eV_per_atom": 3.75, "band_gap_eV": 1.13, "gap_is_direct": false, "least_direct_gap_eV": 1.15, "density_g_per_cm3": 3.45, "volume_Å3_per_atom": 25.84, "magnetic_order": "antiferromagnetic", "kind_of_order_is_decided_in_this_method": true, "net_moment_μB_per_formula_unit": 0.0, "formation_energy_with_spin_orbit_eV_per_atom": -1.449, "band_gap_with_spin_orbit_eV": 0.97, "dimensions_of_bonding": 3, "is_polar": false, "nearest_neighbours_Å": {"Re–N": 1.79, "Re–Cl": 2.35, "K–Cl": 3.2}, "neighbours": {"K1": "8 Cl at 3.20 Å [KCl₈ cube]", "K2": "12 Cl (8 at 3.41 and 4 at 3.46 Å) [KCl₁₂ cuboctahedron]", "Re": "1 N at 1.79 Å and 5 Cl (4 at 2.35 and 1 at 2.45 Å) [ReNCl₅ octahedron, uneven bonds, angles 86 to 94°]", "N": "2 Re at 1.79 Å (180° apart)", "Cl1": "1 Re at 2.45 Å and 4 K at 3.46 Å", "Cl2": "1 Re at 2.35 Å and 3 K (1 at 3.20 and 2 at 3.41 Å)"}, "shortest_distances_of_other_pairs_Å": {"Re–Re": 3.59}, "lowest_mixture_of_other_formulas": [{"formula": "K2ReCl6", "space_group": "Fm-3m", "share_of_atoms": 0.844, "formation_energy_eV_per_atom": -1.634, "structure_is_from": "the Materials Project"}, {"formula": "ReCl3", "space_group": "R-3m", "share_of_atoms": 0.083, "formation_energy_eV_per_atom": -0.916, "structure_is_from": "the Materials Project"}, {"formula": "N2", "space_group": "P4_2/mnm", "share_of_atoms": 0.059, "formation_energy_eV_per_atom": -0.047, "structure_is_from": "the Materials Project"}, {"formula": "Re3N", "space_group": "P-6m2", "share_of_atoms": 0.014, "formation_energy_eV_per_atom": -0.141, "structure_is_from": "the Materials Project"}], "energy_above_that_mixture_meV_per_atom": 2}, "notes_on_the_results": {"notes": ["Through its 1 N and 5 Cl, Re shares a corner with 1 Re (Re–N–Re 180°). That count leaves out K.", "Its band edges weren't searched for again with spin–orbit coupling, so its gap with that may be too wide."], "on_the_method": {"known_error": "On compounds with a large volume per atom in our tests, it missed measured formation enthalpies by 0.06 eV per atom and volumes by 1.7% on average. Its competing phases and elements may have used any of our builds. Put on one zero, their energies agreed within 0.13 meV per atom in nine of ten, but about one magnetic run in fifty ended in another state."}}, "run_times": {"relaxation_and_ground_state": ["The learned potential PET-MAD, first guess at the structure, which DFT may not use (16 atoms): 11 s on 4 vCPUs (AMD EPYC).", "r²SCAN+rVV10 single point, 3 runs (16 atoms): from 14 s (75 k-points, light settings) to 23 s (64 k-points, spin-polarised, light settings) on 4 vCPUs (Intel Xeon), summing to 57 s.", "r²SCAN+rVV10 single point, 13 runs (spin-polarised): from 6 s (16 atoms, 72 k-points, light settings) to 33 s (32 atoms, 32 k-points, light settings) on 16 vCPUs (Intel Xeon), summing to 4.1 min.", "r²SCAN+rVV10 relaxation, 2 runs (16 atoms, 75 k-points, spin-polarised): 14 s (6 steps) and 14 s (2 steps) on 16 vCPUs (Intel Xeon).", "r²SCAN+rVV10 single point with band energies, 4 runs (32 atoms, spin-polarised): from 26 s (8 k-points, bands at 12 k-points) to 2.3 min (64 k-points, bands at 30 k-points) on 16 vCPUs (Intel Xeon), summing to 5.5 min.", "r²SCAN+rVV10+SOC single point with band energies (32 atoms, 8 k-points, bands at 12 k-points): 68 s on 16 vCPUs (Intel Xeon).", "Together these used 3.1 vCPU-hours."]}}